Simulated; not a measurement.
{"series": "On fluorinated monoclinic ZrO₂(-111), with 18.0 F per nm², GaL₃ hands one L to one Zr atom, and leaves with one of the surface's halogen atoms", "what_changes": "the ligand L", "about": "These values are gathered from the members' own records, and the series may have further members that aren't given here. A pair of members is compared in the methods that have both. The methods disagree on it if two put it in opposite orders, each by more than any stated margin, and it's otherwise too close to tell if one is within that margin. Signs are counted likewise. A percentage is null where the mean size is within the margin. Agreement between methods doesn't show that they're right.", "quantities": [{"quantity": "the barrier from the lowest earlier minimum on the surface to the saddle, in eV", "methods_and_checks": ["A model of a step in thermal atomic layer etching. Materials and reagents are varied systematically, so this pair needn't be a known or workable etch. A star marks what is bound to the surface. Each gas is the one written molecule, though some would condense or form dimers, as those of Al and Ga do strongly. Plane-wave PAW DFT on slabs in the DFT code, with no zero-point terms. A learned potential proposed the structures, r²SCAN+rVV10 converged them, and any other method is a single point on those. This sort missed our check against the temperatures at which chlorosilanes begin to exchange Cl for F on fluoride powders, which tests only an order. Over 14 cases, the path's highest point over the free reagent in r²SCAN+rVV10 put 16 of 22 like pairs (73%) in the measured order, where the mark was 75% and chance gives 50%. No other reagent or sort of surface was tested. Si(CH₃)₄, which doesn't react, lay above SiCl₄ on 5 of the 5 fluorides that have both values, where the mark was 5 of 6. No single step's measured barrier was found. RPBE has no dispersion term, so can put a state that dispersion binds, as it does a large adsorbed molecule, far too high. The methods' agreement is therefore also counted without it. A search with twice the effort and another seed led DFT to a highest saddle or a product over 0.1 eV lower in 8 of 28 repeated cases (by up to 1.19 eV), and to another sort of outcome in 3. On bare oxides alone, it found a lower one in 4 of 7. "], "members": [{"member": "CH₃", "note": "F* + Ga(CH₃)₃ → CH₃* + GaF(CH₃)₂. Ga goes to a terminal F of the same Zr atom. In r²SCAN+rVV10 this path's own products lie 0.9 eV above the saddle. It's on the prepared surface, which can rebuild to a lower form. Its own record lists a doubt. ", "r²SCAN+rVV10": 0.61, "HSE06-D3(BJ)": 0.63, "rev-vdW-DF2": 0.61, "RPBE": 0.87, "ωB97M-V": 0.66}, {"member": "Cl", "note": "F* + GaCl₃ → Cl* + GaFCl₂. Ga goes to a bridging F that isn't bonded to that Zr atom. The Ga–F bond is already made at the path's start, and its forming may have a barrier. The path starts after a move of one of the surface's F, whose barrier is unknown. In r²SCAN+rVV10 this path's own products lie 1.1 eV above the saddle. In r²SCAN+rVV10 another proposed path, which wasn't followed, has a saddle 0.2 eV lower. It's on the prepared surface, which can rebuild to a lower form. Its own record lists a doubt. It counts from the gas bound at another site.", "r²SCAN+rVV10": 0.69, "HSE06-D3(BJ)": 0.78, "rev-vdW-DF2": 0.73, "RPBE": 0.83, "ωB97M-V": 0.73}, {"member": "NMe₂", "note": "No reliable value was found."}], "agreement": {"margin": 0.03, "all methods but RPBE": {"on_each_member's_sign": {"agree": 2, "disagree": 0}, "on_each_pair's_order": {"agree": 1, "disagree": 0}}, "all methods": {"on_each_member's_sign": {"agree": 2, "disagree": 0}, "on_each_pair's_order": {"agree": 0, "disagree": 1}}, "HSE06-D3(BJ) against r²SCAN+rVV10": {"on_each_member's_sign": {"agree": 2, "disagree": 0}, "on_each_pair's_order": {"agree": 1, "disagree": 0}, "mean_difference": 0.055, "mean_absolute_difference_as_percent_of_the_mean_size": 8.5, "mean_absolute_difference_in_changes_between_members_as_percent_of_their_mean_size": 87.5}, "rev-vdW-DF2 against r²SCAN+rVV10": {"on_each_member's_sign": {"agree": 2, "disagree": 0}, "on_each_pair's_order": {"agree": 1, "disagree": 0}, "mean_difference": 0.02, "mean_absolute_difference_as_percent_of_the_mean_size": 3.1, "mean_absolute_difference_in_changes_between_members_as_percent_of_their_mean_size": 50.0}, "ωB97M-V against r²SCAN+rVV10": {"on_each_member's_sign": {"agree": 2, "disagree": 0}, "on_each_pair's_order": {"agree": 1, "disagree": 0}, "mean_difference": 0.045, "mean_absolute_difference_as_percent_of_the_mean_size": 6.9, "mean_absolute_difference_in_changes_between_members_as_percent_of_their_mean_size": 12.5}, "RPBE against r²SCAN+rVV10": {"on_each_member's_sign": {"agree": 2, "disagree": 0}, "on_each_pair's_order": {"agree": 0, "disagree": 1}, "mean_difference": 0.2, "mean_absolute_difference_as_percent_of_the_mean_size": 30.8, "mean_absolute_difference_in_changes_between_members_as_percent_of_their_mean_size": 150.0}}}, {"quantity": "the largest rise on the whole way from the reactants to the products, any desorption included, in eV", "methods_and_checks": ["A model of a step in thermal atomic layer etching. Materials and reagents are varied systematically, so this pair needn't be a known or workable etch. A star marks what is bound to the surface. Each gas is the one written molecule, though some would condense or form dimers, as those of Al and Ga do strongly. Plane-wave PAW DFT on slabs in the DFT code, with no zero-point terms. A learned potential proposed the structures, r²SCAN+rVV10 converged them, and any other method is a single point on those. This sort missed our check against the temperatures at which chlorosilanes begin to exchange Cl for F on fluoride powders, which tests only an order. Over 14 cases, the path's highest point over the free reagent in r²SCAN+rVV10 put 16 of 22 like pairs (73%) in the measured order, where the mark was 75% and chance gives 50%. No other reagent or sort of surface was tested. Si(CH₃)₄, which doesn't react, lay above SiCl₄ on 5 of the 5 fluorides that have both values, where the mark was 5 of 6. No single step's measured barrier was found. RPBE has no dispersion term, so can put a state that dispersion binds, as it does a large adsorbed molecule, far too high. The methods' agreement is therefore also counted without it. A search with twice the effort and another seed led DFT to a highest saddle or a product over 0.1 eV lower in 8 of 28 repeated cases (by up to 1.19 eV), and to another sort of outcome in 3. On bare oxides alone, it found a lower one in 4 of 7. "], "members": [{"member": "CH₃", "note": "F* + Ga(CH₃)₃ → CH₃* + GaF(CH₃)₂. Ga goes to a terminal F of the same Zr atom. In r²SCAN+rVV10 this path's own products lie 0.9 eV above the saddle. It's on the prepared surface, which can rebuild to a lower form. In r²SCAN+rVV10 it is the leaving molecule's desorption (with any later settling of the surface), after the exchange, from the most strongly bound state that a separate search found, into which no path was calculated. Along the path alone it's 1.53 eV. Its own record lists a doubt.", "r²SCAN+rVV10": 2.01, "HSE06-D3(BJ)": 2.1, "rev-vdW-DF2": 1.69, "RPBE": 1.14, "ωB97M-V": 2.06}, {"member": "Cl", "note": "F* + GaCl₃ → Cl* + GaFCl₂. Ga goes to a bridging F that isn't bonded to that Zr atom. The Ga–F bond is already made at the path's start, and its forming may have a barrier. The path starts after a move of one of the surface's F, whose barrier is unknown. In r²SCAN+rVV10 this path's own products lie 1.1 eV above the saddle. In r²SCAN+rVV10 another proposed path, which wasn't followed, has a saddle 0.2 eV lower. It's on the prepared surface, which can rebuild to a lower form. Its own record lists a doubt. It counts from the gas bound at another site.", "r²SCAN+rVV10": 1.75, "HSE06-D3(BJ)": 1.84, "rev-vdW-DF2": 1.43, "RPBE": 1.19, "ωB97M-V": 1.79}, {"member": "NMe₂", "note": "No reliable value was found."}], "agreement": {"margin": 0.03, "all methods but RPBE": {"on_each_member's_sign": {"agree": 2, "disagree": 0}, "on_each_pair's_order": {"agree": 1, "disagree": 0}}, "all methods": {"on_each_member's_sign": {"agree": 2, "disagree": 0}, "on_each_pair's_order": {"agree": 0, "disagree": 1}}, "HSE06-D3(BJ) against r²SCAN+rVV10": {"on_each_member's_sign": {"agree": 2, "disagree": 0}, "on_each_pair's_order": {"agree": 1, "disagree": 0}, "mean_difference": 0.09, "mean_absolute_difference_as_percent_of_the_mean_size": 4.8, "mean_absolute_difference_in_changes_between_members_as_percent_of_their_mean_size": 0.0}, "rev-vdW-DF2 against r²SCAN+rVV10": {"on_each_member's_sign": {"agree": 2, "disagree": 0}, "on_each_pair's_order": {"agree": 1, "disagree": 0}, "mean_difference": -0.32, "mean_absolute_difference_as_percent_of_the_mean_size": 17.0, "mean_absolute_difference_in_changes_between_members_as_percent_of_their_mean_size": 0.0}, "ωB97M-V against r²SCAN+rVV10": {"on_each_member's_sign": {"agree": 2, "disagree": 0}, "on_each_pair's_order": {"agree": 1, "disagree": 0}, "mean_difference": 0.045, "mean_absolute_difference_as_percent_of_the_mean_size": 2.4, "mean_absolute_difference_in_changes_between_members_as_percent_of_their_mean_size": 3.8}, "RPBE against r²SCAN+rVV10": {"on_each_member's_sign": {"agree": 2, "disagree": 0}, "on_each_pair's_order": {"agree": 0, "disagree": 1}, "mean_difference": -0.715, "mean_absolute_difference_as_percent_of_the_mean_size": 38.0, "mean_absolute_difference_in_changes_between_members_as_percent_of_their_mean_size": 119.2}}}, {"quantity": "the saddle's energy from the gas, in eV", "methods_and_checks": ["A model of a step in thermal atomic layer etching. Materials and reagents are varied systematically, so this pair needn't be a known or workable etch. A star marks what is bound to the surface. Each gas is the one written molecule, though some would condense or form dimers, as those of Al and Ga do strongly. Plane-wave PAW DFT on slabs in the DFT code, with no zero-point terms. A learned potential proposed the structures, r²SCAN+rVV10 converged them, and any other method is a single point on those. This sort missed our check against the temperatures at which chlorosilanes begin to exchange Cl for F on fluoride powders, which tests only an order. Over 14 cases, the path's highest point over the free reagent in r²SCAN+rVV10 put 16 of 22 like pairs (73%) in the measured order, where the mark was 75% and chance gives 50%. No other reagent or sort of surface was tested. Si(CH₃)₄, which doesn't react, lay above SiCl₄ on 5 of the 5 fluorides that have both values, where the mark was 5 of 6. No single step's measured barrier was found. RPBE has no dispersion term, so can put a state that dispersion binds, as it does a large adsorbed molecule, far too high. The methods' agreement is therefore also counted without it. A search with twice the effort and another seed led DFT to a highest saddle or a product over 0.1 eV lower in 8 of 28 repeated cases (by up to 1.19 eV), and to another sort of outcome in 3. On bare oxides alone, it found a lower one in 4 of 7. "], "members": [{"member": "CH₃", "note": "F* + Ga(CH₃)₃ → CH₃* + GaF(CH₃)₂. Ga goes to a terminal F of the same Zr atom. In r²SCAN+rVV10 this path's own products lie 0.9 eV above the saddle. It's on the prepared surface, which can rebuild to a lower form. Its own record lists a doubt.", "r²SCAN+rVV10": 0.04, "HSE06-D3(BJ)": 0.0, "rev-vdW-DF2": 0.2, "RPBE": 1.14, "ωB97M-V": 0.08}, {"member": "Cl", "note": "F* + GaCl₃ → Cl* + GaFCl₂. Ga goes to a bridging F that isn't bonded to that Zr atom. The Ga–F bond is already made at the path's start, and its forming may have a barrier. The path starts after a move of one of the surface's F, whose barrier is unknown. In r²SCAN+rVV10 this path's own products lie 1.1 eV above the saddle. In r²SCAN+rVV10 another proposed path, which wasn't followed, has a saddle 0.2 eV lower. It's on the prepared surface, which can rebuild to a lower form. Its own record lists a doubt.", "r²SCAN+rVV10": -0.3, "HSE06-D3(BJ)": -0.36, "rev-vdW-DF2": 0.04, "RPBE": 1.19, "ωB97M-V": -0.29}, {"member": "NMe₂", "note": "F* + Ga(NMe₂)₃ → NMe₂* + GaF(NMe₂)₂. NMe₂ is dimethylamide. Ga goes to a terminal F of the same Zr atom. The Ga–F bond is already made at the path's start, and its forming may have a barrier. In r²SCAN+rVV10 this path's own products lie 0.9 eV above the saddle. No path was converged up to one of its minima, so a higher saddle may lie there. It's on the prepared surface, which can rebuild to a lower form. Its own record lists a doubt. ", "r²SCAN+rVV10": -0.51, "HSE06-D3(BJ)": -0.72, "rev-vdW-DF2": -0.45, "RPBE": 0.52}], "agreement": {"margin": 0.03, "all methods but RPBE": {"on_each_member's_sign": {"agree": 1, "disagree": 1, "too_close_to_tell": 1}, "on_each_pair's_order": {"agree": 3, "disagree": 0}}, "all methods": {"on_each_member's_sign": {"agree": 0, "disagree": 2, "too_close_to_tell": 1}, "on_each_pair's_order": {"agree": 2, "disagree": 1}}, "HSE06-D3(BJ) against r²SCAN+rVV10": {"on_each_member's_sign": {"agree": 2, "disagree": 0, "too_close_to_tell": 1}, "on_each_pair's_order": {"agree": 3, "disagree": 0}, "mean_difference": -0.103, "mean_absolute_difference_as_percent_of_the_mean_size": 36.5, "mean_absolute_difference_in_changes_between_members_as_percent_of_their_mean_size": 30.9}, "rev-vdW-DF2 against r²SCAN+rVV10": {"on_each_member's_sign": {"agree": 2, "disagree": 1}, "on_each_pair's_order": {"agree": 3, "disagree": 0}, "mean_difference": 0.187, "mean_absolute_difference_as_percent_of_the_mean_size": 65.9, "mean_absolute_difference_in_changes_between_members_as_percent_of_their_mean_size": 50.9}, "ωB97M-V against r²SCAN+rVV10": {"on_each_member's_sign": {"agree": 2, "disagree": 0}, "on_each_pair's_order": {"agree": 1, "disagree": 0}, "mean_difference": 0.025, "mean_absolute_difference_as_percent_of_the_mean_size": 14.7, "mean_absolute_difference_in_changes_between_members_as_percent_of_their_mean_size": 8.8}, "RPBE against r²SCAN+rVV10": {"on_each_member's_sign": {"agree": 1, "disagree": 2}, "on_each_pair's_order": {"agree": 2, "disagree": 1}, "mean_difference": 1.21, "mean_absolute_difference_as_percent_of_the_mean_size": 425.9, "mean_absolute_difference_in_changes_between_members_as_percent_of_their_mean_size": 83.6}}}, {"quantity": "the adsorption energy, in eV", "methods_and_checks": ["A model of a step in thermal atomic layer etching. Materials and reagents are varied systematically, so this pair needn't be a known or workable etch. A star marks what is bound to the surface. Each gas is the one written molecule, though some would condense or form dimers, as those of Al and Ga do strongly. Plane-wave PAW DFT on slabs in the DFT code, with no zero-point terms. A learned potential proposed the structures, r²SCAN+rVV10 converged them, and any other method is a single point on those. This sort missed our check against the temperatures at which chlorosilanes begin to exchange Cl for F on fluoride powders, which tests only an order. Over 14 cases, the path's highest point over the free reagent in r²SCAN+rVV10 put 16 of 22 like pairs (73%) in the measured order, where the mark was 75% and chance gives 50%. No other reagent or sort of surface was tested. Si(CH₃)₄, which doesn't react, lay above SiCl₄ on 5 of the 5 fluorides that have both values, where the mark was 5 of 6. No single step's measured barrier was found. RPBE has no dispersion term, so can put a state that dispersion binds, as it does a large adsorbed molecule, far too high. The methods' agreement is therefore also counted without it. A search with twice the effort and another seed led DFT to a highest saddle or a product over 0.1 eV lower in 8 of 28 repeated cases (by up to 1.19 eV), and to another sort of outcome in 3. On bare oxides alone, it found a lower one in 4 of 7. "], "members": [{"member": "CH₃", "note": "F* + Ga(CH₃)₃ → CH₃* + GaF(CH₃)₂. It's on the prepared surface, which can rebuild to a lower form. Its own record lists a doubt. ", "r²SCAN+rVV10": -0.57, "HSE06-D3(BJ)": -0.63, "rev-vdW-DF2": -0.41, "RPBE": 0.27, "ωB97M-V": -0.58}, {"member": "Cl", "note": "F* + GaCl₃ → Cl* + GaFCl₂. The gas is bound as an adduct, by its Ga to the surface's F. It's on the prepared surface, which can rebuild to a lower form. Its own record lists a doubt.", "r²SCAN+rVV10": -0.99, "HSE06-D3(BJ)": -1.14, "rev-vdW-DF2": -0.69, "RPBE": 0.36, "ωB97M-V": -1.02}, {"member": "NMe₂", "note": "No reliable value was found."}], "agreement": {"margin": 0.03, "all methods but RPBE": {"on_each_member's_sign": {"agree": 2, "disagree": 0}, "on_each_pair's_order": {"agree": 1, "disagree": 0}}, "all methods": {"on_each_member's_sign": {"agree": 0, "disagree": 2}, "on_each_pair's_order": {"agree": 0, "disagree": 1}}, "HSE06-D3(BJ) against r²SCAN+rVV10": {"on_each_member's_sign": {"agree": 2, "disagree": 0}, "on_each_pair's_order": {"agree": 1, "disagree": 0}, "mean_difference": -0.105, "mean_absolute_difference_as_percent_of_the_mean_size": 13.5, "mean_absolute_difference_in_changes_between_members_as_percent_of_their_mean_size": 21.4}, "rev-vdW-DF2 against r²SCAN+rVV10": {"on_each_member's_sign": {"agree": 2, "disagree": 0}, "on_each_pair's_order": {"agree": 1, "disagree": 0}, "mean_difference": 0.23, "mean_absolute_difference_as_percent_of_the_mean_size": 29.5, "mean_absolute_difference_in_changes_between_members_as_percent_of_their_mean_size": 33.3}, "ωB97M-V against r²SCAN+rVV10": {"on_each_member's_sign": {"agree": 2, "disagree": 0}, "on_each_pair's_order": {"agree": 1, "disagree": 0}, "mean_difference": -0.02, "mean_absolute_difference_as_percent_of_the_mean_size": 2.6, "mean_absolute_difference_in_changes_between_members_as_percent_of_their_mean_size": 4.8}, "RPBE against r²SCAN+rVV10": {"on_each_member's_sign": {"agree": 0, "disagree": 2}, "on_each_pair's_order": {"agree": 0, "disagree": 1}, "mean_difference": 1.09, "mean_absolute_difference_as_percent_of_the_mean_size": 140.4, "mean_absolute_difference_in_changes_between_members_as_percent_of_their_mean_size": 121.4}}}, {"quantity": "the reaction energy, in eV", "methods_and_checks": ["A model of a step in thermal atomic layer etching. Materials and reagents are varied systematically, so this pair needn't be a known or workable etch. A star marks what is bound to the surface. Each gas is the one written molecule, though some would condense or form dimers, as those of Al and Ga do strongly. Plane-wave PAW DFT on slabs in the DFT code, with no zero-point terms. A learned potential proposed the structures, r²SCAN+rVV10 converged them, and any other method is a single point on those. This sort missed our check against the temperatures at which chlorosilanes begin to exchange Cl for F on fluoride powders, which tests only an order. Over 14 cases, the path's highest point over the free reagent in r²SCAN+rVV10 put 16 of 22 like pairs (73%) in the measured order, where the mark was 75% and chance gives 50%. No other reagent or sort of surface was tested. Si(CH₃)₄, which doesn't react, lay above SiCl₄ on 5 of the 5 fluorides that have both values, where the mark was 5 of 6. No single step's measured barrier was found. RPBE has no dispersion term, so can put a state that dispersion binds, as it does a large adsorbed molecule, far too high. The methods' agreement is therefore also counted without it. A search with twice the effort and another seed led DFT to a highest saddle or a product over 0.1 eV lower in 8 of 28 repeated cases (by up to 1.19 eV), and to another sort of outcome in 3. On bare oxides alone, it found a lower one in 4 of 7. "], "members": [{"member": "CH₃", "note": "F* + Ga(CH₃)₃ → CH₃* + GaF(CH₃)₂. It's on the prepared surface, which can rebuild to a lower form. Its own record lists a doubt.", "r²SCAN+rVV10": 0.96, "HSE06-D3(BJ)": 0.89, "rev-vdW-DF2": 0.94, "RPBE": 1.07, "ωB97M-V": 0.96}, {"member": "Cl", "note": "F* + GaCl₃ → Cl* + GaFCl₂. It's on the prepared surface, which can rebuild to a lower form. Its own record lists a doubt.", "r²SCAN+rVV10": 0.75, "HSE06-D3(BJ)": 0.7, "rev-vdW-DF2": 0.74, "RPBE": 0.88, "ωB97M-V": 0.77}, {"member": "NMe₂", "note": "F* + Ga(NMe₂)₃ → NMe₂* + GaF(NMe₂)₂. NMe₂ is dimethylamide. It's on the prepared surface, which can rebuild to a lower form. The surface after is in the lowest form that was found with the ligand on that atom, and not the path's own. Its own record lists a doubt.", "r²SCAN+rVV10": 0.24, "rev-vdW-DF2": 0.18, "RPBE": 0.34, "HSE06-D3(BJ)": 0.12, "ωB97M-V": 0.29}], "agreement": {"margin": 0.03, "all methods but RPBE": {"on_each_member's_sign": {"agree": 3, "disagree": 0}, "on_each_pair's_order": {"agree": 3, "disagree": 0}}, "all methods": {"on_each_member's_sign": {"agree": 3, "disagree": 0}, "on_each_pair's_order": {"agree": 3, "disagree": 0}}, "HSE06-D3(BJ) against r²SCAN+rVV10": {"on_each_member's_sign": {"agree": 3, "disagree": 0}, "on_each_pair's_order": {"agree": 3, "disagree": 0}, "mean_difference": -0.08, "mean_absolute_difference_as_percent_of_the_mean_size": 12.3, "mean_absolute_difference_in_changes_between_members_as_percent_of_their_mean_size": 9.7}, "rev-vdW-DF2 against r²SCAN+rVV10": {"on_each_member's_sign": {"agree": 3, "disagree": 0}, "on_each_pair's_order": {"agree": 3, "disagree": 0}, "mean_difference": -0.03, "mean_absolute_difference_as_percent_of_the_mean_size": 4.6, "mean_absolute_difference_in_changes_between_members_as_percent_of_their_mean_size": 6.9}, "ωB97M-V against r²SCAN+rVV10": {"on_each_member's_sign": {"agree": 3, "disagree": 0}, "on_each_pair's_order": {"agree": 3, "disagree": 0}, "mean_difference": 0.0233, "mean_absolute_difference_as_percent_of_the_mean_size": 3.6, "mean_absolute_difference_in_changes_between_members_as_percent_of_their_mean_size": 6.9}, "RPBE against r²SCAN+rVV10": {"on_each_member's_sign": {"agree": 3, "disagree": 0}, "on_each_pair's_order": {"agree": 3, "disagree": 0}, "mean_difference": 0.113, "mean_absolute_difference_as_percent_of_the_mean_size": 17.4, "mean_absolute_difference_in_changes_between_members_as_percent_of_their_mean_size": 4.2}}}]}